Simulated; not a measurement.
{"property": "hyperfine couplings of a paramagnetic defect, as ESR and ENDOR would see them", "host": "α-Al₂O₃", "formula": "Al2O3", "defect": "Ca on a site of Al next to Hf on a site of Al", "symbol": "Ca_Al–Hf_Al", "charge": -1, "spin_S": "1/2", "method": "Every coupling is calculated by DFT, and not measured, in the plane-wave PAW program VASP 6.6.1 (a patched build), with the tensors as in Szász, Hornos, Marsman and Gali (Phys. Rev. B 88, 075202). Each is under its method's name: the screened hybrid HSE06; DD-PBE0, an unscreened hybrid with a share of 1/ε∞ = 0.322 of exact exchange (with ε∞ from r²SCAN in our DFT code); the meta-GGA r²SCAN; or the GGA PBEsol. With less exact exchange a trapped carrier tends to spread further. The cell has 190 sites, on r²SCAN's lattice from our DFT code, with the Γ point alone, a cutoff of 400 eV and the PAW files Al_GW, Ca_sv_GW, Hf_sv and O. The starting structure and the spin came from an earlier search over sites, shapes and spins, in r²SCAN and HSE06 in our DFT code. HSE06 relaxed it at that spin, aiming at forces under 0.05 eV/Å. Each method was then made self-consistent at that one structure and spin, from HSE06's orbitals. The contact term includes VASP's perturbative term for the core's polarisation at O, which VASP finds with a GGA's potential in every method. It leaves out the frozen core's polarisation at Al, Ca and Hf. No quadrupole coupling is given for Hf, as the field gradient there depends too much on the PAW file or on spin–orbit coupling. The calculation is scalar-relativistic, with no spin–orbit coupling, and so has no g shift and no orbital term. It has no vibrations either. Nuclear spins, moments and abundances are from EasySpin's table, after Stone (IAEA INDC(NDS)-0658 and 0650).", "lab_check": "Couplings of a host's own d metal, or of a guest like it, with spin in its d shell are hardly checked, and may be as poor as those of other transition metals. For transition-metal guests' own nuclei, the method missed its check against 28 measured couplings: HSE06's median error in a coupling's size was 39%, with 8 within 30%. DD-PBE0's was 39%, r²SCAN's 51% and PBEsol's 48%. Even the 16 d³ and d⁵ ions of V to Fe, which have little orbital moment, were all too small in size in HSE06, by 30 to 57%. The 5 d⁷ and d⁸ ions of Co, Ni and Cu, whose orbital term is left out, were all too large, by 15 to 216%. For nuclei other than transition-metal guests' own, the method passed its check against 73 measured couplings of 45 centres: HSE06's median error in a coupling's size was 7%, with 65 within 30%. DD-PBE0's was 7%, r²SCAN's 10% and PBEsol's 19%. HSE06's median error in 16 measured quadrupole couplings' sizes was 8%, and 58 of 71 centres had the point group of their source's model. Signs weren't checked, and many of the measured values were read from abstracts or from others' tables. Another 8 measured centres have no finished calculation.", "known_error": "In tests in HSE06 on a few centres, the largest coupling of the atom with the most spin changed by up to 7% in a cell twice as large (5 centres, in SiC, AlN, Si₃N₄ and HfO₂), by up to 3% with a higher cutoff and finer grids (9 centres), and by under 1% when relaxed further (10). In the first two of those tests, weaker couplings changed by up to 11% and 6%. All of those were at the Γ point. For five more centres in smaller cells of InGaZnO₄, In₂O₃ and ZnO, three of them at a mean-value point, the higher cutoff and finer grids changed none by over 4%. In narrower gaps the spin reaches further, and the errors are larger: for Se⁺ in Si, in PBEsol, 512 sites on a mesh changed the nearest Si's coupling by about 20%, and a weaker one by over a factor of two. Each PAW file was tested on a few small radicals or free ions, against all-electron X2C in PySCF in the same functional, with the coupling's operator by our own code. Each isotope below has VASP's error in a for the worst test with s-like spin, and for the worst with pure p or d spin, whose a comes from polarisation alone, where there was such a test. Those errors are percentages of the all-electron HSE06 value, and a positive one lies on the side away from zero. With p or d spin, much of r²SCAN's and PBEsol's difference from HSE06 in a is this error in the core's treatment, so b and the atoms' spins compare the functionals more fairly. The field gradients weren't tested in that way. Quadrupole couplings of B, Zn, Ga, Ge and In may be somewhat off. Searching 61 defects again, with three times the random moves, found a lower state at 7 of their 183 stable charges (4%).", "definitions": "Couplings are for H = S·A·I, with the state's whole spin S, and include the sign of the isotope's magnetic moment. The isotropic part a is the contact term. The axial part b is half of the dipolar principal value of largest size, so an axial tensor has a + 2b along its axis and a − b across it. At g = 2, 28.0 MHz splits a line by 1 mT. Vzz is the electric field gradient's principal value of largest size, and η is |Vxx − Vyy|/|Vzz|. In the methods other than HSE06, b and Vzz are from the principal values whose axes lie nearest to HSE06's. An atom's spin is the net spin, in electrons, of all the space that is nearer to it than to any other atom, so a vacancy's is shared among its neighbours. The parts by angular momentum are those within its PAW sphere, which misses much of a diffuse orbital and can take in some of a neighbour's. Places are in Å from the defect's middle. They and the axes are in the Cartesian frame of the primitive cell below. A small v is a vacancy.", "notes": ["Spin lies in the d shell of Hf. Except in high-spin d⁵ and octahedral d³, the missing orbital term can change its couplings by up to a factor of three, or even their sign.", "The quadrupole coupling of Al may be somewhat too small, through its PAW file."], "structure_in_HSE06": {"in_words": "One Ca lies on a 6-fold site of Al, with 6 O at 2.09 to 2.29 Å. One Hf lies on a 6-fold site of Al, with 6 O at 2.06 to 2.13 Å. Those two atoms are 2.83 Å apart.", "atoms_as_element_x_y_z_spin": ["Ca 0.00 0.00 1.42 0.06", "Hf 0.00 0.00 -1.42 0.61", "O -1.05 1.56 -2.26 0.04", "O 1.87 0.13 -2.26 0.04", "O -0.82 -1.69 -2.26 0.04", "O -1.10 -1.62 2.15 0.00", "O -0.85 1.76 2.15 0.00", "O 1.95 -0.14 2.15 0.00", "O 0.85 -1.46 -0.12 0.03", "O 0.84 1.47 -0.12 0.03", "O -1.69 -0.01 -0.13 0.03"]}, "spin_on_all_atoms_by_element": {"HSE06": {"Al": 0.03, "Ca": 0.06, "Hf": 0.61, "O": 0.3}, "DD-PBE0": {"Al": 0.02, "Ca": 0.06, "Hf": 0.62, "O": 0.3}, "r²SCAN": {"Al": 0.03, "Ca": 0.07, "Hf": 0.6, "O": 0.31}, "PBEsol": {"Al": 0.06, "Ca": 0.08, "Hf": 0.53, "O": 0.34}}, "isotopes": {"¹⁷⁷Hf": {"I": "7/2", "γ/2π_MHz/T": 1.728, "Q_barn": 3.37, "natural_abundance_percent": 18.6, "tests_on_radicals": {"with pure d spin": "none", "with s-like spin": {"all_electron_a_in_HSE06_MHz": 511, "VASP's_error_percent": {"HSE06": 10, "r²SCAN": 10, "PBEsol": 12}}, "VASP's_error_in_b_in_HSE06_percent": -7}}, "⁴³Ca": {"I": "7/2", "γ/2π_MHz/T": -2.869, "Q_barn": -0.0408, "natural_abundance_percent": 0.135, "tests_on_radicals": {"with s-like spin": {"all_electron_a_in_HSE06_MHz": -299, "VASP's_error_percent": {"HSE06": 2, "r²SCAN": 3, "PBEsol": 3}}, "VASP's_error_in_b_in_HSE06_percent": -3}}, "²⁷Al": {"I": "5/2", "γ/2π_MHz/T": 11.103, "Q_barn": 0.1466, "natural_abundance_percent": 100.0, "tests_on_radicals": {"with s-like spin": {"all_electron_a_in_HSE06_MHz": 640, "VASP's_error_percent": {"HSE06": -1, "r²SCAN": -5, "PBEsol": 0}}, "with pure p spin": {"all_electron_a_in_HSE06_MHz": -118, "VASP's_error_percent": {"HSE06": 4, "r²SCAN": 11, "PBEsol": -4}}, "VASP's_error_in_b_in_HSE06_percent": 0}}, "¹⁷O": {"I": "5/2", "γ/2π_MHz/T": -5.774, "Q_barn": -0.0256, "natural_abundance_percent": 0.038, "tests_on_radicals": {"with s-like spin": {"all_electron_a_in_HSE06_MHz": -275, "VASP's_error_percent": {"HSE06": 3, "r²SCAN": 15, "PBEsol": 6}}, "with pure p spin": {"all_electron_a_in_HSE06_MHz": -58.8, "VASP's_error_percent": {"HSE06": 5, "r²SCAN": 69, "PBEsol": 19}}, "VASP's_error_in_b_in_HSE06_percent": 2}}}, "about_the_shells": "No symmetry was imposed on the runs. The approximate point group has those of the crystal's operations that keep the nearby atoms within 0.07 Å (0.2 Å in a flexible network, if its bonds match), and the main spins and their couplings within 15%, in HSE06 or on a mesh if one was run. Spins and tensors are averaged over it, since the supercell and its k-point often have less symmetry than the defect. Where they split like nuclei by more than that, the group found is too low. A shell is the nuclei of one element that lie about as far from the defect's middle and whose principal values match within about 5% of the largest, by symmetry or by chance. Its values are their mean, and its place, neighbours and axis are those of one of them. Only the defect's own atoms, those with the most spin and the most strongly coupled are given, and none that lies nearly as close to the defect's image in the next cell. The values are for one frozen structure, whose spin can be gathered on fewer atoms than ESR finds. A real centre that hops or tunnels between like distortions shows their average, and one on another of the host's sites may differ.", "approximate_point_group": "C3", "shells": [{"nucleus": "¹⁷⁷Hf", "count": 1, "role": "the defect's own and the one with the most spin in HSE06", "place_Å": "0.00 0.00 -1.42", "neighbours": "6 O at 2.06 to 2.13 Å", "spin_on_each_atom": {"HSE06": 0.612, "DD-PBE0": 0.624, "r²SCAN": 0.596, "PBEsol": 0.526}, "spin_in_its_sphere_in_HSE06": {"s": 0.006, "p": 0.004, "d": 0.564}, "isotropic_a_MHz": {"HSE06": 47.7, "DD-PBE0": 35.4, "r²SCAN": 78.4}, "axial_b_MHz": {"HSE06": 11.8, "DD-PBE0": 11.3, "r²SCAN": 8.89, "PBEsol": 13.3}, "principal_values_in_HSE06_MHz": [71.3, 35.9, 35.9], "axis_of_b_in_HSE06": "0.00 0.00 1.00"}, {"nucleus": "⁴³Ca", "count": 1, "role": "the defect's own", "place_Å": "0.00 0.00 1.42", "from_the_nearest_atom_with_the_most_spin_Å": 2.83, "neighbours": "6 O at 2.09 to 2.29 Å", "spin_on_each_atom": {"HSE06": 0.06, "DD-PBE0": 0.055, "r²SCAN": 0.068, "PBEsol": 0.078}, "spin_in_its_sphere_in_HSE06": {"s": 0.003, "d": 0.047}, "isotropic_a_MHz": {"HSE06": -4.08, "DD-PBE0": -3.53, "r²SCAN": -4.29, "PBEsol": -7.5}, "axial_b_MHz": {"HSE06": -0.7, "DD-PBE0": -0.71, "r²SCAN": -0.72, "PBEsol": -0.7}, "principal_values_in_HSE06_MHz": [-5.49, -3.38, -3.38], "axis_of_b_in_HSE06": "0.00 0.00 1.00", "quadrupole_coupling_eQVzz/h_MHz": {"HSE06": -4.04, "DD-PBE0": -4.09, "r²SCAN": -4.04, "PBEsol": -3.87}, "η_in_HSE06": 0.0}, {"nucleus": "²⁷Al", "count": 3, "place_Å": "-2.47 1.43 -0.91", "from_the_nearest_atom_with_the_most_spin_Å": 2.9, "neighbours": "6 O at 1.81 to 2.01 Å", "spin_on_each_atom": {"HSE06": 0.003, "DD-PBE0": 0.003, "r²SCAN": 0.003, "PBEsol": 0.004}, "spin_in_its_sphere_in_HSE06": {"s": 0.001, "d": 0.001}, "isotropic_a_MHz": {"HSE06": 9.71, "DD-PBE0": 8.62, "r²SCAN": 10.8, "PBEsol": 19.6}, "axial_b_MHz": {"HSE06": 0.48, "DD-PBE0": 0.49, "r²SCAN": 0.45, "PBEsol": 0.42}, "principal_values_in_HSE06_MHz": [10.7, 9.34, 9.12], "axis_of_b_in_HSE06": "0.84 -0.51 -0.18", "quadrupole_coupling_eQVzz/h_MHz": {"HSE06": 4.64, "DD-PBE0": 4.69, "r²SCAN": 4.44, "PBEsol": 4.39}, "η_in_HSE06": 0.73}, {"nucleus": "¹⁷O", "count": 3, "place_Å": "0.93 -1.38 -4.39", "from_the_nearest_atom_with_the_most_spin_Å": 3.41, "neighbours": "4 Al at 1.86 to 1.98 Å", "spin_on_each_atom": {"HSE06": 0.016, "DD-PBE0": 0.016, "r²SCAN": 0.017, "PBEsol": 0.019}, "spin_in_its_sphere_in_HSE06": {"s": 0.001, "p": 0.003}, "isotropic_a_MHz": {"HSE06": -8.65, "DD-PBE0": -7.77, "r²SCAN": -10.5, "PBEsol": -17.1}, "core's_part_of_a_in_HSE06_MHz": 0.38, "axial_b_MHz": {"HSE06": -0.91, "DD-PBE0": -0.92, "r²SCAN": -1.13, "PBEsol": -0.82}, "principal_values_in_HSE06_MHz": [-10.5, -7.75, -7.73], "axis_of_b_in_HSE06": "-0.35 0.65 0.68", "quadrupole_coupling_eQVzz/h_MHz": {"HSE06": 2.26, "DD-PBE0": 2.26, "r²SCAN": 2.16, "PBEsol": 2.1}, "η_in_HSE06": 0.41}, {"nucleus": "¹⁷O", "count": 3, "place_Å": "-1.69 -0.01 -0.13", "from_the_nearest_atom_with_the_most_spin_Å": 2.13, "neighbours": "2 Al at 1.81 to 1.82 Å, 1 Hf at 2.13 Å and 1 Ca at 2.29 Å", "spin_on_each_atom": {"HSE06": 0.035, "DD-PBE0": 0.035, "r²SCAN": 0.035, "PBEsol": 0.034}, "spin_in_its_sphere_in_HSE06": {"p": 0.007}, "isotropic_a_MHz": {"HSE06": -4.06, "DD-PBE0": -3.79, "r²SCAN": -8.47, "PBEsol": -7.56}, "core's_part_of_a_in_HSE06_MHz": 1.35, "axial_b_MHz": {"HSE06": -2.87, "DD-PBE0": -2.89, "r²SCAN": -3.05, "PBEsol": -2.6}, "principal_values_in_HSE06_MHz": [-9.79, -1.37, -1.01], "axis_of_b_in_HSE06": "0.89 0.07 0.46", "quadrupole_coupling_eQVzz/h_MHz": {"HSE06": -3.41, "DD-PBE0": -3.43, "r²SCAN": -3.31, "PBEsol": -3.15}, "η_in_HSE06": 0.64}, {"nucleus": "¹⁷O", "count": 3, "place_Å": "-1.05 1.56 -2.26", "from_the_nearest_atom_with_the_most_spin_Å": 2.06, "neighbours": "3 Al at 1.83 to 1.97 Å and 1 Hf at 2.06 Å", "spin_on_each_atom": {"HSE06": 0.042, "DD-PBE0": 0.042, "r²SCAN": 0.041, "PBEsol": 0.04}, "spin_in_its_sphere_in_HSE06": {"p": 0.006}, "isotropic_a_MHz": {"HSE06": 1.53, "DD-PBE0": 1.45, "r²SCAN": -2.07, "PBEsol": 0.71}, "core's_part_of_a_in_HSE06_MHz": 1.36, "axial_b_MHz": {"HSE06": -2.96, "DD-PBE0": -3.0, "r²SCAN": -2.93, "PBEsol": -2.72}, "principal_values_in_HSE06_MHz": [4.58, 4.41, -4.39], "axis_of_b_in_HSE06": "-0.18 0.26 0.95", "quadrupole_coupling_eQVzz/h_MHz": {"HSE06": 2.62, "DD-PBE0": 2.62, "r²SCAN": 2.58, "PBEsol": 2.48}, "η_in_HSE06": 0.88}, {"nucleus": "²⁷Al", "count": 3, "place_Å": "-2.40 1.40 -3.57", "from_the_nearest_atom_with_the_most_spin_Å": 3.52, "neighbours": "6 O at 1.84 to 2.01 Å", "spin_on_each_atom": {"HSE06": 0.001, "DD-PBE0": 0.001, "r²SCAN": 0.001, "PBEsol": 0.001}, "spin_in_its_sphere_in_HSE06": {"p": 0.001}, "isotropic_a_MHz": {"HSE06": 2.63, "DD-PBE0": 2.92, "r²SCAN": 1.85, "PBEsol": -0.29}, "axial_b_MHz": {"HSE06": 0.58, "DD-PBE0": 0.58, "r²SCAN": 0.56, "PBEsol": 0.54}, "principal_values_in_HSE06_MHz": [3.79, 2.15, 1.96], "axis_of_b_in_HSE06": "0.83 -0.17 0.53", "quadrupole_coupling_eQVzz/h_MHz": {"HSE06": -4.34, "DD-PBE0": -4.39, "r²SCAN": -4.15, "PBEsol": -4.09}, "η_in_HSE06": 0.67}, {"nucleus": "²⁷Al", "count": 3, "place_Å": "-0.01 2.75 -5.73", "from_the_nearest_atom_with_the_most_spin_Å": 5.12, "neighbours": "6 O at 1.85 to 1.98 Å", "spin_on_each_atom": {"HSE06": 0.001, "DD-PBE0": 0.001, "r²SCAN": 0.001, "PBEsol": 0.001}, "isotropic_a_MHz": {"HSE06": 1.81, "DD-PBE0": 1.41, "r²SCAN": 2.5, "PBEsol": 7.3}, "axial_b_MHz": {"HSE06": 0.2, "DD-PBE0": 0.2, "r²SCAN": 0.21, "PBEsol": 0.21}, "principal_values_in_HSE06_MHz": [2.22, 1.64, 1.57], "axis_of_b_in_HSE06": "0.28 -0.61 0.74", "quadrupole_coupling_eQVzz/h_MHz": {"HSE06": 2.3, "DD-PBE0": 2.34, "r²SCAN": 2.18, "PBEsol": 2.19}, "η_in_HSE06": 0.1}], "agreement_between_methods": {"about": "Each is against HSE06. The overlap is 1 − Σ|s − s′|/Σ(|s| + |s′|) over all atoms, and is 1 where their spins are the same. The counts and the mean are over the shells above that have a principal value of 5 MHz or more in HSE06, and the mean is of the changes' sizes, in the principal value whose axis lies nearest to that of HSE06's largest.", "DD-PBE0": {"overlap_of_the_atoms'_spins": 0.99, "shells_with_the_same_sign_of_a": "5 of 5", "same_strongest_shell": true, "mean_change_in_the_largest_principal_value_percent": 10}, "r²SCAN": {"overlap_of_the_atoms'_spins": 0.98, "shells_with_the_same_sign_of_a": "5 of 5", "same_strongest_shell": true, "mean_change_in_the_largest_principal_value_percent": 24}, "PBEsol": {"overlap_of_the_atoms'_spins": 0.91, "shells_with_the_same_sign_of_a": "5 of 5", "same_strongest_shell": true, "mean_change_in_the_largest_principal_value_percent": 67}}, "host_crystal": {"space_group": "R-3c", "primitive_cell_Å": ["-4.7596 0.0000 0.0000", "2.3798 -4.1219 0.0000", "-2.3798 1.3740 4.3321"], "supercell_matrix": [[-2, -3, -1], [0, 2, -1], [3, 0, -1]], "nearest_image_Å": 12.7}, "run_times": ["a rough start in PBEsol or PBEsol+U, an HSE06 relaxation, and the couplings in HSE06 and then in the three other methods, in VASP (190 atoms): 3,727 s on 16 vCPUs (AMD EPYC)."]}